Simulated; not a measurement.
{"formula": "La3Zn4Al2", "space_group": "C2/m", "property": "orbital make-up of the electronic states", "method": {"name": "r²SCAN, with Löwdin's projections of the states", "program": "our DFT code", "known_error": "In our tests on 61 crystals, our DFT code and VASP agreed within 0.05 eV on a centre and 1 point on a share nine times in ten, but another choice of orbitals often changes a share by 10 to 60% of itself, and typically moves a centre by 0.1 eV, or by 0.3 for an early metal's d and 0.7 for a metal's p."}, "notes": ["Our DFT code projects the states on free atoms' orbitals, made orthogonal by Löwdin's method, and our own script averages over energy, so counts and shares are approximate.", "A shell's centre is the mean energy of the middle 80% of its filled states, over all its element's atoms, and its marks are the means around their 10% and 90% points. Its count includes its share of the bonds, so a formally empty shell has one too.", "In our tests against measurement (in arXiv:1505.05245 and arXiv:2007.11150), r²SCAN put the d states of Zn and Cd 1.6 to 3.2 eV too high.", "Energies are from the Fermi level, and states are counted down to −12 eV, or −17 for La 5d, Zn 3d and Al 3p. A shell may have gaps between its marks, so its centre is a mean and needn't be a level. Weight in a distant band can pull a mark far out, and the centre too.", "Densities of states are of both spins, and are converged to about 5%, except beside narrow peaks and in dips. Those at the Fermi level are averaged over about 0.1 eV, so beside a steep edge they take in its tail.", "The rest of the states lies in shells that aren't named, such as most elements' outer s, or in no orbital, as between the atoms. Most metals' empty p shells aren't projected on, so their neighbours' counts and shares take in part of that weight.", "The d shell of La is wide enough to take in part of the neighbours' states, so its weight in the filled states and at the Fermi level can be too high.", "The f shell of La is empty in the free atom, so its count is mixed in from other states, and its weight in the filled states and at the Fermi level depends much on the projection.", "The remaining notes are on the crystal's structure and ground state.", "r²SCAN can give a metal moments that are too large, or that the real one lacks, and can choose the wrong order."], "values": {"filled_shells": {"La 5d": {"electrons_per_atom": 2.5, "centre_eV": -1.83, "lower_mark_eV": -5.4, "upper_mark_eV": -0.2}, "La 4f": {"electrons_per_atom": 0.2, "centre_eV": -1.17, "lower_mark_eV": -4.3, "upper_mark_eV": -0.2}, "Zn 3d": {"electrons_per_atom": 9.9, "centre_eV": -7.2, "lower_mark_eV": -7.5, "upper_mark_eV": -7.0}, "Al 3p": {"electrons_per_atom": 2.7, "centre_eV": -1.75, "lower_mark_eV": -5.2, "upper_mark_eV": -0.4}}, "states_at_the_fermi_level_per_eV_per_atom": 0.56, "mean_states_per_eV_per_atom_in_ranges_from_the_fermi_level": {"−1.5 to 0 eV": 0.73, "−0.3 to 0 eV": 0.7, "0 to 0.3 eV": 0.62, "0 to 1.5 eV": 0.57}, "shares_at_the_fermi_level_percent": {"La 5d": 62, "Al 3p": 14, "La 4f": 5, "Zn 3d": 1, "the rest": 18}, "states_at_the_fermi_level_per_eV_per_atom_of_its_element": {"La 5d": 1.04, "La 4f": 0.078, "Zn 3d": 0.013, "Al 3p": 0.36}}, "structure": {"cell": {"a": 11.202, "b": 4.582, "c": 8.754, "beta": 109.28}, "sites": [["La", "2a", 0, 0, 0], ["La", "4i", 0.3533, 0, 0.3215], ["Zn", "4i", 0.0899, 0, 0.4178], ["Zn", "4i", 0.2767, 0, 0.9415], ["Al", "4i", 0.3545, 0, 0.6938]], "relaxed_in": "r²SCAN", "starting_structure": "a calculated one from the Alexandria database"}, "ground_state": {"method": "r²SCAN", "program": "our DFT code", "energy_above_hull_meV_per_atom": 32, "magnetic_order": "ferromagnetic"}, "notes_on_the_results": {"notes": ["Within 1.5 eV of the Fermi level the density of states, per eV and atom and averaged over about 0.1 eV, is highest (0.94) at −0.50 eV. It stays above half of that from −1.58 to +0.83 eV, which reaches beyond those 1.5 eV. Within 1.5 eV of the Fermi level it is lowest (0.46) at +0.85 eV."]}, "run_times": {"this_property": ["Our DFT code, r²SCAN single point with density of states (9 atoms, 405 k-points, 2,048-point k-mesh for the density of states, spin-polarised): 1.9 min on 16 vCPUs (AMD EPYC)."]}}